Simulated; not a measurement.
{"formula": "Y3IrIn", "space_group": "Fmmm", "property": "magnetic moments under pressure", "method": {"name": "r²SCAN, from cells of slightly less and more volume with the shape and atoms relaxed, at 0 K", "program": "dft", "known_error": "In our tests of r²SCAN on three strongly magnetic metals, the net moment's fall with pressure was within 12% of the measured one in two of them, but three times too small in YFe₂, and in 29 crystals whose d ln m/d ln V was 1 or more, another meta-GGA found no magnetic order in half, and typically differed by a factor of two in the rest."}, "notes": ["The values leave out spin–orbit coupling."], "caution": "The crystal's structure or ground state is in some doubt; see the notes after the results.", "structure": {"cell": {"a": 6.526, "b": 9.626, "c": 16.372}, "sites": [["Y", "8i", 0, 0, 0.2023], ["Y", "16m", 0, 0.192, 0.3907], ["Ir", "8f", 0.25, 0.25, 0.25], ["In", "8g", 0.2082, 0, 0]], "relaxed_in": "r²SCAN", "starting_structure": "a calculated one from the Alexandria database"}, "values": {"log_moment_slope_with_log_volume": 2.54, "hydrostatic_bulk_modulus_GPa": 66.2}, "ground_state": {"method": "r²SCAN", "program": "dft", "energy_above_hull_meV_per_atom": 67, "magnetic_order": "ferromagnetic", "kind_of_order_is_decided_in_this_method": false}, "notes_on_the_results": {"notes": ["With 2% less and more volume (steps of 0.02 in ln V), and the shape and atoms relaxed, in the same magnetic order, the pressure changes by +1.40 and −1.25 GPa, which is a bulk modulus of 66.2 GPa. Each 1% of volume changes a by 0.21%, b by 0.45% and c by 0.34%.", "The integral of the spin density's size, which is 0.10 μB per atom, changes by −4.61% when squeezed and by +5.57% when stretched, so d ln m/d ln V is 2.54. The net moment changes by +0.015 and −0.009 μB per formula unit.", "The remaining notes are on the crystal's structure and ground state.", "The crystal's relaxation began in space group P-1 with 10 atoms in the primitive cell, and ended within 0.03 Å of the higher symmetry of space group Fmmm.", "The magnetic order is undecided, since the lowest states are too close to rank with confidence. DFT often gives a metal weak moments that the real one lacks, so this one's may not be real."]}, "run_times": {"this_property": ["r²SCAN relaxation in a fixed cell, 11 runs (10 atoms, 384 k-points, spin-polarised): from 2.6 min (3 steps) to 6.6 min (5 steps) on 16 vCPUs, summing to 48 min."]}}